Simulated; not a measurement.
{"formula": "TlSeO4", "space_group": "R32", "property": "spin–orbit splittings at the band edges", "method": {"name": "r²SCAN with spin–orbit coupling", "program": "dft", "known_error": "In our tests on 11 semiconductors with no atom heavier than tellurium, r²SCAN's split-off energies were typically 5% under the measured ones (in Carrier and Wei, arXiv:cond-mat/0403409), while its gaps are usually too narrow, and its spin splittings have had only one test against measurement (Sakano et al., arXiv:1205.3005)."}, "notes": ["The bands, and so the gap, were made self-consistent with spin–orbit coupling, with no atom moved.", "Coordinates of k are in the reciprocal axes of the conventional cell.", "The remaining notes are on the crystal's structure and ground state.", "The gap in r²SCAN is typically 20 to 30% too narrow, by our tests."], "caution": "The crystal's structure or ground state is in some doubt; see the notes after the results.", "values": {"r²SCAN_gap_without_the_coupling_eV": 2.12, "r²SCAN_gap_with_the_coupling_eV": 2.13, "valence_top_at": "near k = (0.49, 0.02, 0.49)", "conduction_bottom_at": "zone-boundary point k = (0, 0, 1.5)", "valence_spin_splitting_meV": 0, "valence_spin_splitting_coefficient_α_eV_Å": "under 0.05", "conduction_spin_splitting_meV": 0, "conduction_spin_splitting_coefficient_α_eV_Å": "under 0.05"}, "structure": {"cell": {"a": 5.048, "c": 26.439}, "sites": [["Tl", "3a", 0, 0, 0], ["Tl", "3b", 0, 0, 0.5], ["Se", "6c", 0, 0, 0.2424], ["O", "6c", 0, 0, 0.3037], ["O", "18f", 0.0036, 0.6917, 0.2214]], "relaxed_in": "r²SCAN", "starting_structure": "a calculated one, made by putting other elements into a structure from the Materials Project or the Crystallography Open Database and relaxing it with the learned potential PET-OMat"}, "ground_state": {"method": "r²SCAN", "program": "dft", "energy_above_hull_meV_per_atom": 20, "magnetic_order": "none"}, "notes_on_the_results": {"notes": ["Without the coupling, neither edge is a threefold level that lies clear of the other bands, so no split-off energy is given.", "Spins at the valence edge: the band's two branches lie within 1 meV of each other. Near the zone-boundary point k = (0.5, 0, 0.5) they have no splitting that is linear in k, or one with a coefficient under 0.05 eV Å. The fit gives about 0.013, which is too small to be resolved here.", "Spins at the conduction edge: the band's two branches lie within 1 meV of each other. Near the zone-boundary point k = (0, 0, 1.5) they have no splitting that is linear in k, or one with a coefficient under 0.05 eV Å. The fit gives about 0.019, which is too small to be resolved here.", "The remaining notes are on the crystal's structure and ground state.", "The crystal lies 20 meV per atom above another structure of this formula, one built by analogy with a form of KTlSe₂O₈, in space group R-3."]}, "run_times": {"this_property": ["r²SCAN+SOC single point with band energies (12 atoms, 49 k-points, with a search for the band edges over many further k-points): 24 s on 16 vCPUs (Intel Xeon)."]}}